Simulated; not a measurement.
{"formula": "Ba2Ru3O8", "space_group": "C2/m", "property": "magnetic ordering temperature, exchange couplings and magnons", "method": {"name": "r²SCAN linear response, with a classical Monte Carlo", "program": "The DFT code and UppASD 6.0.2"}, "notes": ["The spins are turned slightly, with all the electrons free to relax, and the energy is mapped on E = −Σ J e·e over pairs of unit vectors, so a positive J favours parallel spins.", "The magnons are from linear spin-wave theory without anisotropy.", "The Curie–Weiss temperature is much rougher than an ordering temperature, and can have the wrong sign where couplings compete.", "A coupling's neighbours are the number of such pairs that an atom of its first site has, on average.", "With the same couplings, quantum spins S would have mean-field and Curie–Weiss temperatures (S + 1)/S times as large as these classical ones.", "An element's sites are numbered as they come in the structure.", "The remaining notes are on the crystal's structure and ground state.", "r²SCAN can choose the wrong magnetic order, or give one to a crystal that really has none."], "caution": "Some of these results are doubtful; see the notes after them.", "values": {"neel_temperature_K": 140, "mean_field_temperature_K": 386, "curie_weiss_temperature_K": -246, "model_keeps_the_order": true, "magnon_bandwidth_meV": 127, "fastest_magnon_speed_km_per_s": 38, "slowest_magnon_speed_km_per_s": 3.2, "mean_spins_with_what_they_induce_μB": {"Ru1": 1.71, "Ru2": 1.69}, "chief_couplings": [{"pair": "Ru2–Ru2", "distance_Å": 3.12, "neighbours": 1, "spins": "opposed", "J_meV": -63.1}, {"pair": "Ru2–Ru2", "distance_Å": 3.26, "neighbours": 1, "spins": "parallel", "J_meV": 12.2}, {"pair": "Ru2–Ru2", "distance_Å": 5.37, "neighbours": 2, "spins": "parallel", "J_meV": 1.5}, {"pair": "Ru1–Ru2", "distance_Å": 3.14, "neighbours": 2, "spins": "opposed", "J_meV": -16.2}, {"pair": "Ru1–Ru2", "distance_Å": 3.14, "neighbours": 2, "spins": "opposed", "J_meV": -9.3}, {"pair": "Ru1–Ru2", "distance_Å": 5.46, "neighbours": 2, "spins": "parallel", "J_meV": 1.1}, {"pair": "Ru1–Ru2", "distance_Å": 5.46, "neighbours": 2, "spins": "parallel", "J_meV": -0.2}, {"pair": "Ru1–Ru2", "distance_Å": 5.91, "neighbours": 2, "spins": "opposed", "J_meV": -0.13}, {"pair": "Ru1–Ru2", "distance_Å": 5.91, "neighbours": 2, "spins": "parallel", "J_meV": -0.08}, {"pair": "Ru1–Ru1", "distance_Å": 5.37, "neighbours": 2, "spins": "parallel", "J_meV": 4.4}]}, "structure": {"cell": {"a": 12.1, "b": 6.38, "c": 5.374, "beta": 110.41}, "sites": [["Ba", "4i", 0.2828, 0, 0.822], ["Ru", "2a", 0, 0, 0], ["Ru", "4h", 0, 0.2553, 0.5], ["O", "4i", 0.0884, 0, 0.3999], ["O", "4i", 0.402, 0, 0.5134], ["O", "8j", 0.0894, 0.2137, 0.8784]], "relaxed_in": "r²SCAN", "starting_structure": "a calculated one from the Alexandria database"}, "ground_state": {"method": "r²SCAN", "program": "dft", "energy_above_hull_meV_per_atom": 67, "magnetic_order": "antiferromagnetic"}, "notes_on_the_results": {"notes": ["In this calculation it is an insulator.", "All of one atom's couplings add up to: Ru1 +63.2, Ru2 +111 meV. In such a sum each counts as positive where it favours this order. The model fades them out between 7 and 14 Å, and each sum is of the faded ones, though the chief couplings are given whole. In the model, parallel spins lie 79 meV per spin above this order, with the structure held.", "This order isn't quite stable in the model, but cooling it in UppASD finds nothing that is lower by a thousandth of its energy.", "In one direction its order has next to no stiffness, since its layers or chains are hardly coupled or since couplings cancel, and a lone layer or chain of such spins never quite orders. So the Monte Carlo's figure is only an estimate: the temperature at which the order spreads across the finite sample that was simulated, or across one of its layers. Whether and where the real crystal orders would depend on its anisotropy and on quantum fluctuations, which are left out.", "The response is on a k-mesh of 90 points, with a smearing of 0.05 eV.", "Moments on 4d and 5d elements, here Ru, often shrink when they're turned far, which this model leaves out.", "The remaining notes are on the crystal's structure and ground state.", "In its magnetic order, a distortion strains the crystal by up to 0.4% and shifts atoms by up to 0.03 Å, which is averaged out in the structure that is given.", "Without a U, the gap in r²SCAN of a compound with moments on an open d shell can be several times too narrow.", "The ground state leaves out spin–orbit coupling, which is strong on Ru, and can change or remove the moments, and with them the order and any gap."]}, "run_times": {"this_property": ["r²SCAN single point (26 atoms, 40 k-points, spin-polarised, light settings): 13 s on 16 vCPUs (AMD EPYC).", "r²SCAN single point with exchange couplings (26 atoms, 90 k-points, spin-polarised): 6.2 min on 16 vCPUs (Intel Xeon).", "UppASD, classical Heisenberg Monte Carlo temperature scan with the model's ground state and spin waves (6 spins and 534 couplings per cell, supercells of some thousands of spins): 2.9 min on 2 vCPUs (AMD EPYC).", "Together these used 1.8 vCPU-hours."]}}